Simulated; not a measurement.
{"formula": "Ga2O3", "crystal": "α-Ga2O3", "space_group": "R-3c", "property": "how much a point defect lowers the lattice thermal conductivity", "of": {"defect": "Zn on Ga's site", "site": "12c (0, 0, 0.1448)", "charge": -1, "unpaired_electrons": 0, "guest's_distance_from_that_site_in_r²SCAN_Å": 0.13, "masses_amu": {"Zn": 65.4, "Ga": 69.7}, "1e20_per_cm3_as_percent_of_the_atoms": 0.097}, "series": ["Defects on Ga's site in α-Ga2O3, at a charge of −1, as scatterers of heat", "Zn on Ga's site in α-Ga2O3, at each charge, as a scatterer of heat", "Zn on Ga's site in different crystals, at a charge of −1, as a scatterer of heat"], "method": {"programs": "VASP 6.6.1 for the forces, phono3py 4.13 for three-phonon scattering and the Boltzmann equation, FourPhonon 1.3 for four-phonon scattering, and our own scripts for the sum over the three lowest branches, isotope scattering (by Tamura's formula), relaxations, force constants and T-matrix", "steps": ["The defect's spin and starting structure were taken from a separate search of ours in VASP, among several structures. By that search's energies in r²SCAN, set against HSE06's band edges, this is its stable charge for Fermi levels from 1.43 to 4.64 eV above the valence-band top, in a gap of 4.64 eV.", "It was relaxed in r²SCAN in supercells of 80 and 160 sites, and from r²SCAN's structure in HSE06 and in PBEsol in 80, each at that method's own lattice constants, in a uniform background charge. Its distances and stretching constants are given for the large supercell in r²SCAN, and for the small one in the other two.", "In each of those, force constants were calculated for the guest and its first neighbours, and for any far-moved or spin-bearing atoms and their neighbours, by moves of ±0.02 Å, with symmetry used for equivalent atoms. In r²SCAN's small supercell that was done for the nearest 11 atoms, out to about the second neighbours, and every method takes the outer ones' part from there. HSE06 and PBEsol take the change from the small supercell to the large one from r²SCAN. Further out, to about 8 Å, the change in the force constants comes from the defect's strain and the pure crystal's third-order constants.", "Each phonon's rate of scattering is the T-matrix's, which holds to all orders for one defect in an endless crystal (after Mingo and others, 2010). It's averaged over the defect's orientations, multiplied by the concentration, and added to the phonon's other rates. A rate that is given for a frequency is a weighted mean over the phonons within about 12% of it, each scaled to it as the fourth power (or within about 20% and as the square, for the pure crystal's). So near a sharp resonance it can be far from the rate at that very frequency. Mass and bonds interfere, so their separate parts don't add up to the whole. A resonance here is a frequency at which one scattering channel's phase shift rises through an odd multiple of π/2, where that channel scatters as strongly as it can. It may be sharp or very broad, and is counted only if the shift goes on by at least 0.1π before it falls back. The shifts are found with the crystal's spectrum smoothed over about 0.2% of its highest frequency, so a resonance that needs a sharper feature of that spectrum, such as a flat band's edge, isn't counted. In 200 tests on coarser grids of frequencies and wavevectors, 96% gave the same result within 3%. In the others the lowest resonance moved by up to 60%, or was found on only one grid.", "The pure crystal was relaxed in each method, at 0 K and with no thermal expansion. HSE06's was relaxed in r²SCAN with the hybrid's change in the forces and stress added, as found in a supercell of 80 atoms.", "Its harmonic force constants come from moving each atom by ±0.02 Å, in r²SCAN in a supercell of 160 atoms. HSE06's and PBEsol's are those, plus the method's own difference from r²SCAN in 80 atoms. Each supercell has one k-point, away from Γ, and a cutoff of 420 eV. The dipoles' long-range part has VASP's Born charges in PBEsol, and the electronic permittivity in r²SCAN from our DFT code. It's multiplied by 1.05 in HSE06 and 0.90 in PBEsol, as fitted to their distant force constants.", "Its third- and fourth-order constants were fitted to the forces in small, randomly shaken supercells, in r²SCAN and in PBEsol. HSE06 has no fit of its own. It takes r²SCAN's, with the third order multiplied by 0.96, the ratio of the two methods' cubic forces in one shaken supercell.", "The conductivity is the lattice's alone, with three-phonon, four-phonon and natural isotope scattering, and is a mean over directions unless one is named. Relaxation times were summed over a mesh of 2,535 wavevectors, except in the three lowest branches, which our own script summed over 6,000 distinct ones that crowd towards Γ. There the three- and four-phonon rates are interpolated, with the three-phonon ones near Γ calculated on meshes two and four times as fine. For longer waves than were calculated, both are taken to fall as the square of the frequency. What the full solution of the Boltzmann equation adds to the relaxation times' result was taken from a mesh of 441 wavevectors, and the tunnelling between branches was added."], "known_error": "This method missed our pass mark against measurements at 300 K. For 11 impurities that give few free carriers, r²SCAN's added thermal resistivity is typically off by a factor of 1.6, either way, where the mark was 1.5. The worst three are off by 2.5 to 3, and the conductivity itself typically by 22%. Of 21 pairs of their samples that differ clearly, 15 are in the right order. A twelfth impurity gave no result. No oxide is in that check. It's much worse for dopants that give free carriers. For five in Si, 3C-SiC and GaN, the measured added resistivity is typically four times r²SCAN's, and can be far more, probably because the carriers' own scattering is left out. So these values aren't those of a crystal with that many free carriers. The change in the force constants is cut off beyond the nearest atoms, in every method alike. Against r²SCAN's own forces for a frozen sound wave, on ten dopants, that put the bonds' part of the scattering off by about 10% in the middle of the acoustic band, and by a typical factor of 1.5 (2.7 at worst) at the lowest frequencies tested, either way. Against published calculations of 12 defects, r²SCAN's added resistivity is within 40% for nine. For three shallow dopants it's about two to four times smaller than theirs, which we haven't explained."}, "results": {"r²SCAN": {"mean_conductivity_at_300_K_without_free_carriers_W_per_m_K": {"pure": 16.2, "1e17 per cm³": 16.2, "1e18 per cm³": 16.2, "1e19 per cm³": 16.1, "1e20 per cm³": 15.8, "1e21 per cm³": 13.3}, "defects_per_cm3_that_lower_it_by": {"a tenth": 4.6e+20, "half": "over 1e21"}, "with_1e20_defects_per_cm3": {"fall_at_300_K_percent": 2.7, "added_thermal_resistivity_at_300_K_m_K_per_kW": 1.7, "conductivity_at_300_K_with_part_of_the_scattering_W_per_m_K": {"the change of mass alone": 16.2, "the change of the bonds alone": 15.7}, "other_conductivities_W_per_m_K": {"across c, at 300 K": {"pure": 16.4, "with_defects": 16.0}, "along c, at 300 K": {"pure": 15.7, "with_defects": 15.2}, "at 200 K": {"pure": 28.0, "with_defects": 26.7}, "at 400 K": {"pure": 11.6, "with_defects": 11.3}, "at 600 K": {"pure": 7.45, "with_defects": 7.37}, "with boundaries that limit free paths to 20 nm, at 300 K": {"pure": 5.98, "with_defects": 5.81}, "with boundaries that limit free paths to 100 nm, at 300 K": {"pure": 9.24, "with_defects": 8.93}, "with boundaries that limit free paths to 1000 nm, at 300 K": {"pure": 13.1, "with_defects": 12.7}}, "below_which_half_of_the_heat_is_carried_by_relaxation_times_at_300_K": {"frequency_THz": {"pure": 2.6}, "free_path_nm": {"pure": 65}}, "mean_scattering_rates_of_phonons_at_300_K_per_ns": {"1.5 THz": {"by_the_defects": 0.13, "by_their_mass_alone": 0.00097, "by_their_bonds_alone": 0.14, "in_the_pure_crystal": 40}, "2 THz": {"by_the_defects": 0.44, "by_their_mass_alone": 0.0034, "by_their_bonds_alone": 0.48, "in_the_pure_crystal": 70}, "3 THz": {"by_the_defects": 4.2, "by_their_mass_alone": 0.025, "by_their_bonds_alone": 5.3, "in_the_pure_crystal": 180}, "4 THz": {"by_the_defects": 26, "by_their_mass_alone": 0.17, "by_their_bonds_alone": 30, "in_the_pure_crystal": 370}, "6 THz": {"by_the_defects": 28, "by_their_mass_alone": 0.4, "by_their_bonds_alone": 32, "in_the_pure_crystal": 420}, "8 THz": {"by_the_defects": 57, "by_their_mass_alone": 0.55, "by_their_bonds_alone": 59, "in_the_pure_crystal": 850}}}, "lowest_resonance": {"frequency_THz": 4.1}, "the_guest's_neighbours": [{"to": "3 O", "distance_Å": 1.98, "stretching_constant_eV_per_Å2": 5.7}, {"to": "3 O", "distance_Å": 2.23, "stretching_constant_eV_per_Å2": 0.5}], "Ga's_neighbours_in_the_pure_crystal": [{"to": "3 O", "distance_Å": 1.93, "stretching_constant_eV_per_Å2": 6.8}, {"to": "3 O", "distance_Å": 2.07, "stretching_constant_eV_per_Å2": 1.5}], "principal_stiffnesses_against_moving_that_atom_alone_eV_per_Å2": {"Zn": [7.5, 13.4, 13.4], "Ga in the pure crystal": [15.2, 19.5, 19.5]}}, "HSE06": {"mean_conductivity_at_300_K_without_free_carriers_W_per_m_K": {"pure": 14.6, "1e17 per cm³": 14.6, "1e18 per cm³": 14.6, "1e19 per cm³": 14.5, "1e20 per cm³": 14.2, "1e21 per cm³": 12.3}, "defects_per_cm3_that_lower_it_by": {"a tenth": 5.4e+20, "half": "over 1e21"}, "with_1e20_defects_per_cm3": {"fall_at_300_K_percent": 2.3, "added_thermal_resistivity_at_300_K_m_K_per_kW": 1.6, "conductivity_at_300_K_with_part_of_the_scattering_W_per_m_K": {"the change of mass alone": 14.6, "the change of the bonds alone": 14.2}, "other_conductivities_W_per_m_K": {"across c, at 300 K": {"pure": 14.7, "with_defects": 14.4}, "along c, at 300 K": {"pure": 14.4, "with_defects": 14.0}, "at 200 K": {"pure": 24.8, "with_defects": 23.8}, "at 400 K": {"pure": 10.4, "with_defects": 10.3}, "at 600 K": {"pure": 6.83, "with_defects": 6.77}, "with boundaries that limit free paths to 20 nm, at 300 K": {"pure": 5.68, "with_defects": 5.54}, "with boundaries that limit free paths to 100 nm, at 300 K": {"pure": 8.57, "with_defects": 8.33}, "with boundaries that limit free paths to 1000 nm, at 300 K": {"pure": 11.9, "with_defects": 11.6}}, "below_which_half_of_the_heat_is_carried_by_relaxation_times_at_300_K": {"frequency_THz": {"pure": 2.6}, "free_path_nm": {"pure": 58}}, "mean_scattering_rates_of_phonons_at_300_K_per_ns": {"1.5 THz": {"by_the_defects": 0.14, "by_their_mass_alone": 0.001, "by_their_bonds_alone": 0.15, "in_the_pure_crystal": 47}, "2 THz": {"by_the_defects": 0.47, "by_their_mass_alone": 0.0036, "by_their_bonds_alone": 0.52, "in_the_pure_crystal": 82}, "3 THz": {"by_the_defects": 4.6, "by_their_mass_alone": 0.027, "by_their_bonds_alone": 5.8, "in_the_pure_crystal": 220}, "4 THz": {"by_the_defects": 24, "by_their_mass_alone": 0.19, "by_their_bonds_alone": 27, "in_the_pure_crystal": 420}, "6 THz": {"by_the_defects": 26, "by_their_mass_alone": 0.4, "by_their_bonds_alone": 31, "in_the_pure_crystal": 470}, "8 THz": {"by_the_defects": 58, "by_their_mass_alone": 0.53, "by_their_bonds_alone": 60, "in_the_pure_crystal": 980}}}, "lowest_resonance": {"frequency_THz": 4.0}, "the_guest's_neighbours": [{"to": "3 O", "distance_Å": 1.98, "stretching_constant_eV_per_Å2": 5.7}, {"to": "3 O", "distance_Å": 2.22, "stretching_constant_eV_per_Å2": 0.4}], "Ga's_neighbours_in_the_pure_crystal": [{"to": "3 O", "distance_Å": 1.92, "stretching_constant_eV_per_Å2": 6.3}, {"to": "3 O", "distance_Å": 2.08, "stretching_constant_eV_per_Å2": 1.1}], "principal_stiffnesses_against_moving_that_atom_alone_eV_per_Å2": {"Zn": [7.6, 13.4, 13.4], "Ga in the pure crystal": [14.7, 19.1, 19.1]}}, "PBEsol": {"mean_conductivity_at_300_K_without_free_carriers_W_per_m_K": {"pure": 15.1, "1e17 per cm³": 15.1, "1e18 per cm³": 15.1, "1e19 per cm³": 15.1, "1e20 per cm³": 14.7, "1e21 per cm³": 12.5}, "defects_per_cm3_that_lower_it_by": {"a tenth": 4.8e+20, "half": "over 1e21"}, "with_1e20_defects_per_cm3": {"fall_at_300_K_percent": 2.6, "added_thermal_resistivity_at_300_K_m_K_per_kW": 1.7, "conductivity_at_300_K_with_part_of_the_scattering_W_per_m_K": {"the change of mass alone": 15.1, "the change of the bonds alone": 14.6}, "other_conductivities_W_per_m_K": {"across c, at 300 K": {"pure": 15.4, "with_defects": 15.1}, "along c, at 300 K": {"pure": 14.4, "with_defects": 14.0}, "at 200 K": {"pure": 26.0, "with_defects": 24.9}, "at 400 K": {"pure": 10.8, "with_defects": 10.6}, "at 600 K": {"pure": 6.99, "with_defects": 6.92}, "with boundaries that limit free paths to 20 nm, at 300 K": {"pure": 5.72, "with_defects": 5.56}, "with boundaries that limit free paths to 100 nm, at 300 K": {"pure": 8.75, "with_defects": 8.47}, "with boundaries that limit free paths to 1000 nm, at 300 K": {"pure": 12.3, "with_defects": 11.9}}, "below_which_half_of_the_heat_is_carried_by_relaxation_times_at_300_K": {"frequency_THz": {"pure": 2.5}, "free_path_nm": {"pure": 62}}, "mean_scattering_rates_of_phonons_at_300_K_per_ns": {"1.5 THz": {"by_the_defects": 0.16, "by_their_mass_alone": 0.0011, "by_their_bonds_alone": 0.17, "in_the_pure_crystal": 43}, "2 THz": {"by_the_defects": 0.53, "by_their_mass_alone": 0.004, "by_their_bonds_alone": 0.59, "in_the_pure_crystal": 75}, "3 THz": {"by_the_defects": 5.7, "by_their_mass_alone": 0.031, "by_their_bonds_alone": 7.7, "in_the_pure_crystal": 200}, "4 THz": {"by_the_defects": 24, "by_their_mass_alone": 0.24, "by_their_bonds_alone": 25, "in_the_pure_crystal": 380}, "6 THz": {"by_the_defects": 29, "by_their_mass_alone": 0.42, "by_their_bonds_alone": 33, "in_the_pure_crystal": 420}, "8 THz": {"by_the_defects": 67, "by_their_mass_alone": 0.54, "by_their_bonds_alone": 69, "in_the_pure_crystal": 940}}}, "lowest_resonance": {"frequency_THz": 3.9}, "the_guest's_neighbours": [{"to": "3 O", "distance_Å": 1.98, "stretching_constant_eV_per_Å2": 5.5}, {"to": "3 O", "distance_Å": 2.22, "stretching_constant_eV_per_Å2": 0.5}], "Ga's_neighbours_in_the_pure_crystal": [{"to": "3 O", "distance_Å": 1.93, "stretching_constant_eV_per_Å2": 6.1}, {"to": "3 O", "distance_Å": 2.08, "stretching_constant_eV_per_Å2": 1.3}], "principal_stiffnesses_against_moving_that_atom_alone_eV_per_Å2": {"Zn": [7.0, 12.7, 12.7], "Ga in the pure crystal": [13.8, 18.0, 18.0]}}}, "agreement": "At 300 K, 1e20 of these defects per cm³ lower the mean conductivity by 2.7% in r²SCAN, 2.3% in HSE06 and 2.6% in PBEsol. So the methods agree closely on the added resistivity, whose largest value is 1.09 times the smallest. Beside that of the Ga that it replaces, the guest's mean stiffness is 37% lower in r²SCAN, 35% lower in HSE06 and 35% lower in PBEsol. In every method the change of the bonds alone scatters more than that of mass. The lowest resonance is at 4.1 THz in r²SCAN, 4.0 THz in HSE06 and 3.9 THz in PBEsol.", "structure": {"host": {"cell_in_Å": {"r²SCAN": {"a": 4.996, "c": 13.465}, "HSE06": {"a": 4.986, "c": 13.454}, "PBEsol": {"a": 5.004, "c": 13.452}}, "sites_in_r²SCAN": [["Ga", "12c", 0.0, 0.0, 0.1448], ["O", "18e", 0.3033, 0.0, 0.25]], "starting_structure": "a measured one from the Crystallography Open Database"}, "the_guest's_place_in_r²SCAN_as_fractions_of_the_cell": [0.0, 0.0, 0.135], "nearby_atoms_in_r²SCAN_in_Å_from_the_guest_with_x_along_a_and_y_in_the_plane_of_a_and_b": [["Zn", 0.0, 0.0, 0.0], ["O", 1.05, 1.51, -0.73], ["O", -1.84, 0.15, -0.73], ["O", 0.79, -1.66, -0.73], ["O", 1.56, 0.0, 1.59], ["O", -0.78, 1.35, 1.59], ["O", -0.78, -1.35, 1.59], ["Ga", 0.0, 0.0, 2.88], ["Ga", -2.47, 1.42, 0.72], ["Ga", 0.0, -2.85, 0.72], ["Ga", 2.47, 1.43, 0.72], ["Ga", -2.51, -1.44, -1.52], ["Ga", 0.0, 2.89, -1.52], ["Ga", 2.5, -1.45, -1.52]]}, "notes": {"on all the methods": ["These values are for this defect alone, spread at random, with no clusters or precipitates. The higher concentrations may be far more than the crystal can dissolve.", "A charged defect comes with free carriers or with other defects that balance its charge, and their own scattering is left out, as is any heat that carriers conduct. For a shallow dopant, the free carriers can scatter more than the dopant does.", "The charge's pull on the ions is included only within the supercell. In 16 tests in r²SCAN, carrying it on to 11 Å by Coulomb's law typically raised the added resistivity by about 10% (from −4 to +21%), so it's probably a little low here, unless other charges screen that pull. The rates at the lowest frequencies typically rose by half, and at most nearly threefold, while some others fell. In 56 more tests it moved the lowest resonance by over 10% in about a tenth, and at most by a factor of two.", "Spin–orbit coupling is left out.", "In r²SCAN, the added resistivity at 1e20 per cm³ changes by 1.1% without the finest mesh of wavevectors, by relaxation times, and by 8% if the second neighbours' own force constants come from the strain alone.", "One of the pure crystal's shear moduli can be found from its long waves in two ways, which elasticity requires to agree. As speeds of sound, they differ by 13% in r²SCAN, probably from errors in the supercell's most distant force constants. ", "The pure crystal's own force constants and scattering rates were calculated once beforehand, in 842 core-hours, which the runs below leave out.", "VASP prints its BRMIX warning once in a charged cell's first, rough run, since that starts from neutral atoms' density. That one is harmless."]}, "run_times": ["r²SCAN relaxation in VASP, 2 runs (80 atoms): 309 to 1,974 s each on 16 vCPUs (AMD EPYC).", "r²SCAN force constants in VASP, 2 runs (80 atoms): 896 to 2,413 s each on 16 vCPUs (AMD EPYC).", "the change in the force constants, and the supercell's stability, 4 runs: 1 to 2 s each on 4 vCPUs (AMD EPYC, Intel Xeon).", "r²SCAN relaxation in VASP (160 atoms): 5,559 s on 32 vCPUs (AMD EPYC).", "r²SCAN force constants in VASP, 3 runs (160 atoms): 1,434 to 5,016 s each on 32 vCPUs (AMD EPYC, Intel Xeon).", "the T-matrix, and the Boltzmann equation in phono3py, 3 runs: 170 to 197 s each on 16 vCPUs (AMD EPYC, Intel Xeon).", "the scattering's phase shifts, for any resonances, 3 runs: 61 to 68 s each on 16 vCPUs (Intel Xeon).", "HSE06 relaxation in VASP (80 atoms): 1,121 s on 32 vCPUs (AMD EPYC).", "HSE06 force constants in VASP, 3 runs (80 atoms): 1,627 to 2,502 s each on 32 vCPUs (AMD EPYC).", "PBEsol relaxation in VASP (80 atoms): 192 s on 16 vCPUs (Intel Xeon).", "PBEsol force constants in VASP (80 atoms): 1,835 s on 16 vCPUs (AMD EPYC)."]}